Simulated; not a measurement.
{"formula": "Sc4Au3Ga", "space_group": "R-3m", "property": "Bader charges", "method": {"name": "r²SCAN, with Bader's analysis of the density", "program": "our DFT code", "known_error": "In our tests on over 100 crystals, our DFT code's and VASP's mean charges of an element differed by 0.01 e in the median, and by about 0.3 e at most, in perchlorates, where our DFT code's match a calculation with all the electrons."}, "notes": ["Sites are numbered by element in the order of the structure's list, and are given only where an element's atoms differ by 0.05 e or more.", "A Bader charge is not an oxidation state: in a salt it's usually smaller, and in an alloy it also counts how the atoms share the space.", "Our own script averages the atoms' charges, and gives any maximum of the density on a bond between two like atoms of a non-metal or metalloid to those atoms.", "Electrons between the atoms, as in an electride, count as an atom's unless the density has a maximum there.", "The values leave out spin–orbit coupling."], "structure": {"cell": {"a": 4.773, "c": 23.452}, "sites": [["Sc", "6c", 0, 0, 0.1235], ["Sc", "6c", 0, 0, 0.3742], ["Au", "3a", 0, 0, 0], ["Au", "6c", 0, 0, 0.244], ["Ga", "3b", 0, 0, 0.5]], "relaxed_in": "r²SCAN", "starting_structure": "a calculated one from the Alexandria database"}, "values": {"mean_charges_e": {"Sc": 1.61, "Au": -1.8, "Ga": -1.03}, "charges_of_unlike_sites_e": {"Au1": -1.76, "Au2": -1.82}, "mean_basin_volumes_Å3": {"Sc": 11.2, "Au": 28.7, "Ga": 23.2}}, "ground_state": {"method": "r²SCAN", "program": "our DFT code", "energy_above_hull_meV_per_atom": 10, "magnetic_order": "none"}, "run_times": {"this_property": ["Our DFT code, r²SCAN single point with Bader charges (8 atoms, 784 k-points): 21 s on 4 vCPUs (AMD EPYC)."]}}